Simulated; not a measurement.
{"series": "The intrinsic stacking fault on (1 1 1) in fcc Al with a guest on a twelfth of the sites of Al", "what_changes": "the guest", "about": "These values are gathered from the members' own records, and the series may have further members that aren't given here. A pair of members is compared in the methods that have both. The methods disagree on it if two put it in opposite orders, each by more than any stated margin, and it's otherwise too close to tell if one is within that margin. Signs are counted likewise. A percentage is null where the mean size is within the margin. Agreement between methods doesn't show that they're right.", "quantities": [{"quantity": "the fault's energy, in mJ/m²", "methods_and_checks": ["r²SCAN relaxed a member in our DFT code, with plane waves and PAW, and any other functional is a single point on that structure, scaled to its own volume but for HSE06 and TASK. The changes from the pure host missed their check against six measured alloys, of Cu, Ag, Ni and Ge. All fell, as measured, but five fell too far, and the median error was 91% (19 mJ/m²). In Cu that can take the energy below zero, where the measured ones stay positive. The one semiconductor was GeSi, whose measured change is within its own error. Real alloys needn't be random."], "members": [{"member": "none", "r2SCAN": 160.0, "PBEsol": 127.0, "RPBE": 118.0}, {"member": "Li", "note": "Its 3 quasirandom cells span 5.4 mJ/m².", "r2SCAN": 143.0, "PBEsol": 128.0, "RPBE": 120.0, "r2SCAN in VASP": 143.0}, {"member": "Mg", "note": "Its 3 quasirandom cells span 1.2 mJ/m².", "r2SCAN": 157.0, "PBEsol": 126.0, "RPBE": 117.0}, {"member": "Si", "note": "Its 3 quasirandom cells span 4.6 mJ/m².", "r2SCAN": 128.0, "PBEsol": 101.0, "RPBE": 94.2}, {"member": "Cu", "note": "Its 3 quasirandom cells span 0.3 mJ/m².", "r2SCAN": 194.0, "PBEsol": 166.0, "RPBE": 154.0}, {"member": "Zn", "note": "Its 3 quasirandom cells span 0.3 mJ/m².", "r2SCAN": 187.0, "PBEsol": 146.0, "RPBE": 132.0}, {"member": "Ga", "note": "Its 3 quasirandom cells span 0.2 mJ/m².", "r2SCAN": 149.0, "PBEsol": 116.0, "RPBE": 106.0}, {"member": "Ge", "note": "Its 3 quasirandom cells span 3.4 mJ/m².", "r2SCAN": 122.0, "PBEsol": 95.7, "RPBE": 87.3}, {"member": "Ag", "note": "Its 3 quasirandom cells span 1.6 mJ/m².", "r2SCAN": 182.0, "PBEsol": 155.0, "RPBE": 139.0}], "agreement": {"margin": 3.0, "all methods": {"on_each_member's_sign": {"agree": 9, "disagree": 0}, "on_each_pair's_order": {"agree": 31, "disagree": 2, "too_close_to_tell": 3}}, "PBEsol against r2SCAN": {"on_each_member's_sign": {"agree": 9, "disagree": 0}, "on_each_pair's_order": {"agree": 31, "disagree": 2, "too_close_to_tell": 3}, "mean_difference": -29.0, "mean_absolute_difference_as_percent_of_the_mean_size": 18.4, "mean_absolute_difference_in_changes_between_members_as_percent_of_their_mean_size": 25.3}, "RPBE against r2SCAN": {"on_each_member's_sign": {"agree": 9, "disagree": 0}, "on_each_pair's_order": {"agree": 31, "disagree": 2, "too_close_to_tell": 3}, "mean_difference": -39.4, "mean_absolute_difference_as_percent_of_the_mean_size": 24.9, "mean_absolute_difference_in_changes_between_members_as_percent_of_their_mean_size": 31.4}}}]}